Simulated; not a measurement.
{"material": "amorphous SiO₂/largely crystalline HfO₂ with an oxide layer of 75% Na and 25% Tb", "family": "dipole layers between amorphous silica and largely crystalline hafnia", "design": {"dopant": "Na", "codopant": "Tb", "share": 25}, "added_cations_1e14_per_cm2": {"Na": 5.44, "Tb": 1.81}, "method": "Learned potentials made this structure. NEP89 quenched the two films, and PET-MAD relaxed them, and then, with every mass set to 25 u, melted the middle of the stack at 5000 K, held it at 3200 K for 4.5 ps, cooled it to 1400 K in 9 ps and then to 100 K, and relaxed it. r²SCAN in our DFT code at 500 eV (PAW, Γ point, dipole correction) then relaxed it for up to 12 steps, towards 0.12 eV/Å. Atoms tagged 0 stayed where the potentials put them, and those tagged 2 moved as one body. The undoped stacks' and crystalline oxides' values were calculated beforehand in our DFT code, with the same PAW files. A threshold shift is the vacuum step of a blank, which is the same stack with a layer of HfO₂, less this stack's. The learned potential is poor for open 4f shells, so it melted Y in place of Tb, and only the DFT relaxation tells the two apart. There Tb is trivalent, with its 4f electrons held in the core, so their levels are left out of the gap.", "check_against_measurements": "This method missed its check: for six elements, differences between mean shifts were 0.32 V off, where 0.25 was allowed and predicting no change gives 0.44. That supports a large change's direction, and not its size. The other quantities are unchecked. No measured shift was compared for Na. No measured shift was compared for Tb.", "limits": "There is no silicon channel, gate metal or fixed charge, and the layer was put at the interface by hand. The potentials have no explicit long-range electrostatics. PET-MAD's energies favour large dipoles more than r²SCAN's do, so it probably exaggerates differences between layers. The slab's free faces can set its gap. The melt's height is fixed by an assumed volume for each oxide, which the added thickness mostly repeats.", "note": "This is one small glass. Its step scatters from glass to glass by 0.6 to 1.2 V, depending on the layer, so only the mean of many is a prediction. A state's shares are as our DFT code divides it among the atoms, and another division would give other shares.", "caution": "Some of these results are doubtful; see the notes after them.", "zero_of_the_shifts": "The blank only adds HfO₂ to HfO₂, which should shift nothing, yet its vacuum step lies 0.26 ± 0.05 V from that of the stack with no layer, for an unknown cause. So the zero of these shifts is unsure by about that much, and those from the blank were mostly more negative than the measured ones.", "threshold_shift_of_all_cells_V": {"mean": -1.317, "standard_error": 0.083, "cells": 126, "mean_from_the_stack_with_no_layer": -1.059}, "r2SCAN": {"vacuum_step_hafnia_less_silica_eV": -0.656, "slab_gap_eV": 4.352, "highest_filled_state_shares": {"Si": 0.0, "O": 0.95, "Hf": 0.05, "Na": 0.0, "Tb": 0.0}, "lowest_empty_state_shares": {"Si": 0.05, "O": 0.53, "Hf": 0.11, "Na": 0.19, "Tb": 0.12}, "threshold_shift_V": -0.824, "largest_force_left_eV_per_angstrom": 0.101, "dopants": {"Na": {"effective_coordination_number": 3.89, "oxygen_bond_angstrom": 2.353, "share_of_its_oxygens_on_Si": 0.78, "share_of_its_oxygens_on_Hf": 0.44}, "Tb": {"effective_coordination_number": 4.65, "oxygen_bond_angstrom": 2.223, "share_of_its_oxygens_on_Si": 0.67, "share_of_its_oxygens_on_Hf": 0.44}}, "Si_O_Si_bridges": 42, "oxygens_on_one_Si": 12, "O_O_bonds": 0}, "structure_from_the_learned_potentials": {"cell_angstrom": [10.5, 10.5, 28.0], "elements": "Si O Si O O O O O O Si O O Si O O O Si O O O Si O O O Si O O O O O Si O Si Si Si Si Si Si O O O O O Si Si O O O Si O O Si O Si Si O O Si O Si O O O O Si O O O O O Si O O Hf O O O O O O O O Hf Hf O Hf O O Hf O O O O O O O O O Hf Hf Hf Hf Hf Hf Hf O Hf O O O O O Hf Hf Hf Hf O O O Hf O O O Hf O O O Hf O O O O O Hf Hf O O O O Hf O Hf O O Na Na O Na O Tb Na O Na Tb Na O O O", "tags": "00101001100001000111111100000101000011100011011011010110011001000110111021122122111211212121211222121211122111121121221122221122221212211212122111111111111111", "positions_angstrom": [[4.132, 8.754, 5.761], [2.688, 8.373, 5.06], [8.452, 8.86, 13.814], [7.721, 10.191, 6.123], [8.139, 8.291, 12.297], [3.812, 10.216, 6.369], [1.936, 1.716, 5.88], [3.663, 3.25, 9.79], [5.895, 1.829, 10.149], [5.612, 3.394, 6.473], [0.353, 2.418, 7.97], [10.269, 0.332, 6.476], [8.254, 7.881, 8.297], [9.393, 2.824, 10.157], [8.756, 3.938, 7.732], [3.432, 5.638, 8.18], [9.342, 2.672, 8.563], [1.365, 1.944, 10.28], [1.656, 6.331, 12.568], [5.894, 1.081, 12.541], [4.264, 8.355, 10.985], [5.769, 4.524, 10.515], [10.245, 1.878, 12.436], [1.474, 6.238, 9.844], [0.407, 1.832, 6.431], [3.043, 1.366, 8.149], [9.001, 9.326, 8.28], [4.945, 4.82, 6.05], [0.233, 7.231, 5.381], [9.879, 6.515, 11.36], [9.237, 6.753, 5.819], [3.457, 7.956, 9.611], [8.638, 3.799, 6.105], [2.546, 6.866, 8.804], [3.883, 5.871, 6.625], [1.753, 7.31, 5.907], [0.841, 5.819, 11.285], [6.395, 0.388, 13.992], [3.58, 0.917, 10.845], [9.83, 2.774, 5.604], [2.514, 5.866, 5.729], [5.71, 3.415, 8.077], [3.753, 2.429, 14.625], [2.569, 2.919, 15.574], [7.04, 8.724, 5.903], [5.177, 5.127, 13.127], [1.942, 4.404, 15.432], [8.46, 1.379, 8.085], [5.281, 3.289, 9.624], [10.058, 8.809, 13.998], [4.424, 7.41, 6.649], [8.355, 7.018, 11.323], [5.634, 8.903, 5.099], [5.81, 5.596, 11.753], [0.227, 2.685, 11.185], [9.16, 6.843, 7.442], [8.917, 5.226, 5.392], [2.85, 1.845, 9.707], [7.972, 7.403, 9.795], [3.354, 1.25, 6.581], [6.888, 8.104, 7.425], [0.774, 4.205, 11.43], [7.098, 3.296, 5.808], [4.581, 2.198, 6.069], [8.854, 0.055, 7.235], [1.657, 1.547, 15.64], [5.355, 9.612, 10.76], [1.863, 7.658, 7.526], [7.428, 5.841, 11.91], [5.183, 7.054, 11.351], [5.162, 0.692, 11.108], [8.114, 7.74, 5.157], [9.173, 1.487, 22.886], [6.817, 1.526, 17.375], [8.071, 4.96, 19.311], [6.364, 1.484, 22.936], [9.174, 4.989, 22.884], [8.053, 8.478, 19.175], [1.434, 3.236, 21.125], [3.929, 8.485, 22.887], [2.862, 8.481, 19.209], [0.086, 5.054, 18.989], [1.64, 8.485, 17.447], [10.468, 10.234, 22.513], [5.667, 6.675, 17.153], [4.26, 3.228, 18.808], [3.924, 1.492, 22.882], [5.363, 5.001, 19.134], [7.801, 1.486, 21.413], [8.032, 10.246, 17.251], [3.965, 6.735, 20.928], [5.479, 10.155, 17.059], [9.18, 8.487, 22.887], [5.637, 3.373, 17.184], [7.949, 10.433, 13.671], [3.921, 4.989, 22.888], [6.363, 4.985, 22.938], [3.959, 3.242, 20.927], [6.817, 4.99, 17.733], [5.218, 6.736, 22.513], [6.877, 8.456, 17.428], [2.553, 4.987, 21.411], [9.452, 3.231, 18.812], [9.524, 6.763, 18.805], [4.243, 6.746, 18.767], [6.684, 3.236, 21.124], [10.471, 6.736, 22.509], [5.43, 8.462, 18.944], [0.352, 10.232, 17.267], [8.018, 1.504, 19.175], [0.007, 1.433, 19.173], [9.21, 3.235, 20.93], [1.548, 5.047, 17.489], [1.451, 1.416, 17.77], [7.801, 4.986, 21.413], [4.314, 10.196, 18.85], [9.213, 10.234, 20.929], [1.114, 4.986, 22.934], [8.154, 6.647, 17.31], [9.411, 10.205, 18.772], [1.114, 1.485, 22.94], [6.37, 8.487, 22.939], [6.687, 10.235, 21.121], [5.213, 3.236, 22.511], [5.376, 1.476, 18.872], [0.463, 3.209, 17.427], [6.689, 6.737, 21.126], [5.221, 10.234, 22.511], [1.437, 10.236, 21.125], [3.964, 10.233, 20.93], [0.123, 8.458, 18.962], [9.214, 6.737, 20.927], [2.821, 4.893, 19.154], [2.556, 8.487, 21.413], [2.55, 1.486, 21.414], [2.84, 1.544, 19.324], [2.874, 6.724, 17.318], [1.44, 6.738, 21.119], [3.002, 2.995, 17.206], [10.464, 3.235, 22.513], [7.644, 8.132, 15.012], [7.806, 8.486, 21.414], [1.12, 8.484, 22.936], [2.89, 10.325, 17.449], [2.949, 4.565, 13.225], [8.223, 1.222, 11.579], [6.499, 1.448, 15.216], [9.407, 6.745, 15.43], [3.255, 8.763, 12.165], [1.624, 8.288, 13.446], [5.692, 3.436, 14.503], [0.4, 6.744, 17.073], [10.206, 0.946, 14.491], [3.733, 0.1, 15.443], [5.553, 7.391, 14.227], [5.323, 9.73, 14.252], [8.117, 3.294, 17.258], [2.333, 8.829, 15.399]]}, "structure_after_r2SCAN": {"cell_angstrom": [10.5, 10.5, 28.0], "elements": "Si O Si O O O O O O Si O O Si O O O Si O O O Si O O O Si O O O O O Si O Si Si Si Si Si Si O O O O O Si Si O O O Si O O Si O Si Si O O Si O Si O O O O Si O O O O O Si O O Hf O O O O O O O O Hf Hf O Hf O O Hf O O O O O O O O O Hf Hf Hf Hf Hf Hf Hf O Hf O O O O O Hf Hf Hf Hf O O O Hf O O O Hf O O O Hf O O O O O Hf Hf O O O O Hf O Hf O O Na Na O Na O Tb Na O Na Tb Na O O O", "tags": "00101001100001000111111100000101000011100011011011010110011001000110111021122122111211212121211222121211122111121121221122221122221212211212122111111111111111", "positions_angstrom": [[4.132, 8.754, 5.761], [2.688, 8.373, 5.06], [8.484, 8.75, 13.715], [7.721, 10.191, 6.123], [8.118, 8.208, 12.21], [3.812, 10.216, 6.369], [1.936, 1.716, 5.88], [3.676, 3.195, 9.844], [5.9, 1.727, 9.963], [5.612, 3.394, 6.473], [0.353, 2.418, 7.97], [10.269, 0.332, 6.476], [8.254, 7.881, 8.297], [9.404, 2.788, 10.154], [8.756, 3.938, 7.732], [3.432, 5.638, 8.18], [9.342, 2.672, 8.563], [1.384, 1.854, 10.288], [1.815, 6.227, 12.429], [6.061, 0.963, 12.304], [4.379, 8.283, 10.903], [5.822, 4.397, 10.533], [10.251, 1.831, 12.42], [1.43, 6.207, 9.766], [0.407, 1.832, 6.431], [3.043, 1.366, 8.149], [9.001, 9.326, 8.28], [4.945, 4.82, 6.05], [0.233, 7.231, 5.381], [9.958, 6.499, 11.406], [9.237, 6.753, 5.819], [3.466, 7.931, 9.589], [8.638, 3.799, 6.105], [2.546, 6.866, 8.804], [3.883, 5.871, 6.625], [1.753, 7.31, 5.907], [0.888, 5.745, 11.222], [6.501, 0.254, 13.744], [3.64, 0.804, 10.777], [9.83, 2.774, 5.604], [2.514, 5.866, 5.729], [5.71, 3.415, 8.077], [3.8, 2.254, 14.141], [2.641, 2.693, 15.145], [7.04, 8.724, 5.903], [5.249, 5.122, 13.096], [2.021, 4.182, 15.041], [8.46, 1.379, 8.085], [5.289, 3.218, 9.606], [10.072, 8.617, 13.904], [4.424, 7.41, 6.649], [8.408, 6.931, 11.284], [5.634, 8.903, 5.099], [5.892, 5.528, 11.71], [0.244, 2.622, 11.168], [9.16, 6.843, 7.442], [8.917, 5.226, 5.392], [2.873, 1.785, 9.719], [8.025, 7.325, 9.766], [3.354, 1.25, 6.581], [6.888, 8.104, 7.425], [0.794, 4.141, 11.357], [7.098, 3.296, 5.808], [4.581, 2.198, 6.069], [8.854, 0.055, 7.235], [1.754, 1.309, 15.225], [5.447, 9.513, 10.555], [1.863, 7.658, 7.526], [7.521, 5.712, 11.836], [5.283, 6.96, 11.204], [5.238, 0.576, 10.934], [8.114, 7.74, 5.157], [9.31, 1.263, 22.468], [6.928, 1.317, 17.037], [8.212, 4.736, 18.903], [6.502, 1.26, 22.519], [9.311, 4.765, 22.466], [8.202, 8.266, 18.752], [1.572, 3.012, 20.707], [4.067, 8.261, 22.47], [2.995, 8.256, 18.799], [0.219, 4.842, 18.568], [1.762, 8.269, 17.068], [10.606, 10.01, 22.095], [5.782, 6.463, 16.725], [4.367, 3.019, 18.394], [4.062, 1.268, 22.464], [5.492, 4.804, 18.744], [7.939, 1.262, 20.996], [8.169, 10.071, 16.849], [4.103, 6.511, 20.51], [5.608, 9.946, 16.679], [9.317, 8.264, 22.469], [5.746, 3.179, 16.816], [8.081, 10.339, 13.546], [4.059, 4.765, 22.47], [6.5, 4.761, 22.52], [4.096, 3.019, 20.51], [6.94, 4.784, 17.347], [5.356, 6.512, 22.095], [7.022, 8.256, 17.014], [2.69, 4.763, 20.994], [9.586, 3.016, 18.401], [9.653, 6.547, 18.394], [4.38, 6.534, 18.35], [6.822, 3.012, 20.706], [10.608, 6.512, 22.091], [5.554, 8.234, 18.54], [0.476, 10.021, 16.857], [8.156, 1.291, 18.789], [0.142, 1.217, 18.77], [9.348, 3.011, 20.512], [1.658, 4.85, 17.066], [1.583, 1.198, 17.372], [7.938, 4.762, 20.995], [4.447, 9.969, 18.444], [9.35, 10.01, 20.511], [1.252, 4.763, 22.517], [8.281, 6.405, 16.916], [9.548, 9.994, 18.364], [1.251, 1.261, 22.523], [6.508, 8.264, 22.521], [6.825, 10.011, 20.703], [5.351, 3.012, 22.093], [5.495, 1.262, 18.501], [0.592, 2.986, 17.021], [6.826, 6.513, 20.709], [5.358, 10.01, 22.094], [1.575, 10.012, 20.707], [4.101, 10.009, 20.512], [0.26, 8.243, 18.564], [9.351, 6.514, 20.509], [2.946, 4.65, 18.712], [2.694, 8.263, 20.996], [2.688, 1.263, 20.996], [2.965, 1.343, 18.912], [2.998, 6.506, 16.904], [1.578, 6.514, 20.701], [3.15, 2.707, 16.751], [10.602, 3.011, 22.096], [7.641, 8.013, 14.877], [7.943, 8.262, 20.997], [1.258, 8.261, 22.518], [3.012, 10.11, 17.058], [3.084, 4.421, 12.945], [8.286, 1.169, 11.499], [6.512, 1.329, 14.935], [9.481, 6.461, 15.024], [3.414, 8.729, 12.096], [1.632, 8.217, 13.179], [5.7, 3.334, 14.376], [0.515, 6.541, 16.654], [10.174, 0.787, 14.432], [3.835, -0.064, 15.043], [5.382, 7.192, 14.283], [5.484, 9.547, 13.925], [8.235, 3.072, 16.861], [2.483, 8.616, 15.056]]}, "notes_on_the_results": {"known_limit": "Where our DFT code holds a lanthanide's 4f shell in the core, it uses pslibrary's PAW files with an added f projector. That projector was set by agreement with VASP, so a repeat in VASP isn't wholly independent. "}, "run_times": ["melt and quench of 2 cells with the learned potential PET-MAD, 64 runs (158 atoms): 2,491 to 6,196 s each on 4 vCPUs (AMD EPYC, Intel Xeon).", "r²SCAN relaxation in our DFT code, 127 runs (158 atoms): 100 to 1,220 s each on 16 vCPUs (AMD EPYC, Intel Xeon).", "HSE06 single point in our DFT code, 4 runs (158 atoms): 748 to 918 s each on 16 vCPUs (Intel Xeon)."]}